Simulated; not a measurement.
{"formula": "TmAs", "space_group": "Fm-3m", "property": "surface energy and work function", "of": {"face": "(1 1 0)", "termination": "TmAs, with TmAs at 2.02 Å beneath it as cut"}, "method": {"name": "r²SCAN on a slab", "program": "our DFT code", "known_error": "In our r²SCAN tests, work functions were 0.2 eV too low on average and up to 0.7 (37 faces of 16 crystals), and five elements' mean surface energies within 21% of measurement; compounds' are untested."}, "notes": ["The surface stress is rough: in our test on one face of a metal, it went from 0.8 to 1.9 N/m with the mesh and the thickness.", "The cut breaks 17.3 Tm–As (2.86 Å) bonds per nm², for the two new faces together.", "The slab is bare and stoichiometric. A learned potential (PET-OMat) chose its cut and starting positions, from which r²SCAN relaxed it. A reconstruction may have been missed, and no other thickness was tried.", "The remaining notes are on the crystal's structure and ground state.", "Tm is calculated as trivalent, with its 4f electrons held in the core, so their moment and levels are left out. Its PAW file is pslibrary's, regenerated with an added f projector that was set by agreement with VASP."], "values": {"surface_energy_J_per_m2": 1.54, "work_function_eV": 3.95, "tensile_surface_stress_averaged_over_directions_N_per_m": 1.0, "outer_atoms_move_out_from_slab_middle_A": {"Tm": -0.21, "As": 0.09}}, "structure": {"cell": {"a": 5.719}, "sites": [["Tm", "4a", 0, 0, 0], ["As", "4b", 0.5, 0.5, 0.5]], "relaxed_in": "r²SCAN", "starting_structure": "a measured one from the Crystallography Open Database", "slab": {"atoms": 16, "thickness_A": 16.2, "surface_cell": {"a": 4.04, "b": 5.72, "gamma": 90.0}}}, "ground_state": {"method": "r²SCAN", "program": "our DFT code", "energy_above_hull_meV_per_atom": 0, "magnetic_order_without_4f_moments": "none"}, "notes_on_the_results": {"notes": ["Another cut of this face gives 1.22 J/m²."]}, "run_times": {"this_property": ["The learned potential PET-OMat, first guess at the structure, which DFT may not use (2 atoms): 8 s on 4 vCPUs (AMD EPYC).", "The learned potential PET-OMat, screening and relaxations of candidate slabs, 3 runs (at most 112 atoms): from 19 s (1 face) to 34 s (7 faces) on 16 vCPUs, summing to 76 s.", "Our DFT code, r²SCAN relaxation in a fixed cell, 4 runs (cell with vacuum): from 12 s (10 atoms, 81 k-points, 4 steps) to 2.8 min (20 atoms, 54 k-points, 5 steps) on 16 vCPUs (Intel Xeon), summing to 5.3 min.", "Our DFT code, r²SCAN single point, 5 runs: from 36 s (2 atoms, 4,508 k-points) to 2.6 min (4 atoms, 2,310 k-points) on 4 vCPUs (Intel Xeon), summing to 8.0 min.", "Our DFT code, r²SCAN single point, 3 runs (cell with vacuum): from 20 s (16 atoms, 140 k-points) to 4.2 min (20 atoms, 112 k-points) on 16 vCPUs (Intel Xeon), summing to 5.3 min.", "Together these used 3.7 vCPU-hours.", "These runs were for 4 cuts of its faces together."]}}